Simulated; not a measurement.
{"series": "A molecule breaks one of its bonds on a bare surface (the surface: bare β-Si₃N₄(0001))", "what_changes": "the etchant", "about": "These values are gathered from the members' own records, and the series may have further members that aren't given here. A pair of members is compared in the methods that have both. The methods disagree on it if two put it in opposite orders, each by more than any stated margin, and it's otherwise too close to tell if one is within that margin. Signs are counted likewise. A percentage is null where the mean size is within the margin. Agreement between methods doesn't show that they're right.", "quantities": [{"quantity": "the barrier from the lowest earlier minimum on the surface to the saddle, in eV", "methods_and_checks": ["Plane-wave PAW DFT on slabs in the DFT code, with no zero-point terms. A learned potential proposed the structures, r²SCAN+rVV10 converged them, and any other method is a single point on those. This sort of step hasn't been checked against measurements. Where 17 saddles from the same search were set against experiments, mostly for small molecules on silicon and metals, r²SCAN+rVV10's energy from the gas was off by 0.38 eV on average (70% of their mean size), and too low in 16. RPBE has no dispersion term, so can put a state that dispersion binds, as it does a large adsorbed molecule, far too high. The methods' agreement is therefore also counted without it."], "members": [{"member": "CF₄", "note": "Its own record lists a doubt.", "r²SCAN+rVV10": 0.52, "HSE06-D3(BJ)": 0.95, "rev-vdW-DF2": 0.39, "RPBE": 0.41}, {"member": "CH₃Cl", "note": "Its own record lists a doubt. Its path leads to CH₃ (on 1 N) + Cl (on 1 Si), in a form 0.90 eV above the lowest product found in r²SCAN+rVV10. The barrier to that one wasn't calculated.", "r²SCAN+rVV10": 0.93, "HSE06-D3(BJ)": 1.04, "rev-vdW-DF2": 0.9, "RPBE": 1.16, "ωB97M-V": 1.11}], "agreement": {"margin": 0.03, "all methods but RPBE": {"on_each_member's_sign": {"agree": 2, "disagree": 0}, "on_each_pair's_order": {"agree": 1, "disagree": 0}}, "all methods": {"on_each_member's_sign": {"agree": 2, "disagree": 0}, "on_each_pair's_order": {"agree": 1, "disagree": 0}}, "HSE06-D3(BJ) against r²SCAN+rVV10": {"on_each_member's_sign": {"agree": 2, "disagree": 0}, "on_each_pair's_order": {"agree": 1, "disagree": 0}, "mean_difference": 0.27, "mean_absolute_difference_as_percent_of_the_mean_size": 37.2, "mean_absolute_difference_in_changes_between_members_as_percent_of_their_mean_size": 78.0}, "rev-vdW-DF2 against r²SCAN+rVV10": {"on_each_member's_sign": {"agree": 2, "disagree": 0}, "on_each_pair's_order": {"agree": 1, "disagree": 0}, "mean_difference": -0.08, "mean_absolute_difference_as_percent_of_the_mean_size": 11.0, "mean_absolute_difference_in_changes_between_members_as_percent_of_their_mean_size": 24.4}, "RPBE against r²SCAN+rVV10": {"on_each_member's_sign": {"agree": 2, "disagree": 0}, "on_each_pair's_order": {"agree": 1, "disagree": 0}, "mean_difference": 0.06, "mean_absolute_difference_as_percent_of_the_mean_size": 23.4, "mean_absolute_difference_in_changes_between_members_as_percent_of_their_mean_size": 82.9}}}, {"quantity": "the largest rise on the whole way from the reactants to the products, any desorption included, in eV", "methods_and_checks": ["Plane-wave PAW DFT on slabs in the DFT code, with no zero-point terms. A learned potential proposed the structures, r²SCAN+rVV10 converged them, and any other method is a single point on those. This sort of step hasn't been checked against measurements. Where 17 saddles from the same search were set against experiments, mostly for small molecules on silicon and metals, r²SCAN+rVV10's energy from the gas was off by 0.38 eV on average (70% of their mean size), and too low in 16. RPBE has no dispersion term, so can put a state that dispersion binds, as it does a large adsorbed molecule, far too high. The methods' agreement is therefore also counted without it."], "members": [{"member": "CF₄", "note": "Its own record lists a doubt.", "r²SCAN+rVV10": 0.52, "HSE06-D3(BJ)": 0.95, "rev-vdW-DF2": 0.39, "RPBE": 0.73}, {"member": "CH₃Cl", "note": "Its own record lists a doubt. Its path leads to CH₃ (on 1 N) + Cl (on 1 Si), in a form 0.90 eV above the lowest product found in r²SCAN+rVV10. The barrier to that one wasn't calculated.", "r²SCAN+rVV10": 0.93, "HSE06-D3(BJ)": 1.04, "rev-vdW-DF2": 0.9, "RPBE": 1.16, "ωB97M-V": 1.11}], "agreement": {"margin": 0.03, "all methods but RPBE": {"on_each_member's_sign": {"agree": 2, "disagree": 0}, "on_each_pair's_order": {"agree": 1, "disagree": 0}}, "all methods": {"on_each_member's_sign": {"agree": 2, "disagree": 0}, "on_each_pair's_order": {"agree": 1, "disagree": 0}}, "HSE06-D3(BJ) against r²SCAN+rVV10": {"on_each_member's_sign": {"agree": 2, "disagree": 0}, "on_each_pair's_order": {"agree": 1, "disagree": 0}, "mean_difference": 0.27, "mean_absolute_difference_as_percent_of_the_mean_size": 37.2, "mean_absolute_difference_in_changes_between_members_as_percent_of_their_mean_size": 78.0}, "rev-vdW-DF2 against r²SCAN+rVV10": {"on_each_member's_sign": {"agree": 2, "disagree": 0}, "on_each_pair's_order": {"agree": 1, "disagree": 0}, "mean_difference": -0.08, "mean_absolute_difference_as_percent_of_the_mean_size": 11.0, "mean_absolute_difference_in_changes_between_members_as_percent_of_their_mean_size": 24.4}, "RPBE against r²SCAN+rVV10": {"on_each_member's_sign": {"agree": 2, "disagree": 0}, "on_each_pair's_order": {"agree": 1, "disagree": 0}, "mean_difference": 0.22, "mean_absolute_difference_as_percent_of_the_mean_size": 30.3, "mean_absolute_difference_in_changes_between_members_as_percent_of_their_mean_size": 4.9}}}, {"quantity": "the saddle's energy from the gas, in eV", "methods_and_checks": ["Plane-wave PAW DFT on slabs in the DFT code, with no zero-point terms. A learned potential proposed the structures, r²SCAN+rVV10 converged them, and any other method is a single point on those. This sort of step hasn't been checked against measurements. Where 17 saddles from the same search were set against experiments, mostly for small molecules on silicon and metals, r²SCAN+rVV10's energy from the gas was off by 0.38 eV on average (70% of their mean size), and too low in 16. RPBE has no dispersion term, so can put a state that dispersion binds, as it does a large adsorbed molecule, far too high. The methods' agreement is therefore also counted without it."], "members": [{"member": "CF₄", "note": "Its own record lists a doubt.", "r²SCAN+rVV10": 0.1, "HSE06-D3(BJ)": 0.68, "rev-vdW-DF2": 0.16, "RPBE": 0.73}, {"member": "CH₃Cl", "note": "Its own record lists a doubt. Its path leads to CH₃ (on 1 N) + Cl (on 1 Si), in a form 0.90 eV above the lowest product found in r²SCAN+rVV10. The barrier to that one wasn't calculated.", "r²SCAN+rVV10": -0.24, "HSE06-D3(BJ)": -0.15, "rev-vdW-DF2": -0.12, "RPBE": 0.82, "ωB97M-V": -0.05}], "agreement": {"margin": 0.03, "all methods but RPBE": {"on_each_member's_sign": {"agree": 2, "disagree": 0}, "on_each_pair's_order": {"agree": 1, "disagree": 0}}, "all methods": {"on_each_member's_sign": {"agree": 1, "disagree": 1}, "on_each_pair's_order": {"agree": 0, "disagree": 1}}, "HSE06-D3(BJ) against r²SCAN+rVV10": {"on_each_member's_sign": {"agree": 2, "disagree": 0}, "on_each_pair's_order": {"agree": 1, "disagree": 0}, "mean_difference": 0.335, "mean_absolute_difference_as_percent_of_the_mean_size": 197.1, "mean_absolute_difference_in_changes_between_members_as_percent_of_their_mean_size": 144.1}, "rev-vdW-DF2 against r²SCAN+rVV10": {"on_each_member's_sign": {"agree": 2, "disagree": 0}, "on_each_pair's_order": {"agree": 1, "disagree": 0}, "mean_difference": 0.09, "mean_absolute_difference_as_percent_of_the_mean_size": 52.9, "mean_absolute_difference_in_changes_between_members_as_percent_of_their_mean_size": 17.6}, "RPBE against r²SCAN+rVV10": {"on_each_member's_sign": {"agree": 1, "disagree": 1}, "on_each_pair's_order": {"agree": 0, "disagree": 1}, "mean_difference": 0.845, "mean_absolute_difference_as_percent_of_the_mean_size": 497.1, "mean_absolute_difference_in_changes_between_members_as_percent_of_their_mean_size": 126.5}}}, {"quantity": "the adsorption energy, in eV", "methods_and_checks": ["Plane-wave PAW DFT on slabs in the DFT code, with no zero-point terms. A learned potential proposed the structures, r²SCAN+rVV10 converged them, and any other method is a single point on those. This sort of step hasn't been checked against measurements. Where 17 saddles from the same search were set against experiments, mostly for small molecules on silicon and metals, r²SCAN+rVV10's energy from the gas was off by 0.38 eV on average (70% of their mean size), and too low in 16. RPBE has no dispersion term, so can put a state that dispersion binds, as it does a large adsorbed molecule, far too high. The methods' agreement is therefore also counted without it."], "members": [{"member": "CF₄", "note": "Its own record lists a doubt.", "r²SCAN+rVV10": -0.42, "HSE06-D3(BJ)": -0.27, "rev-vdW-DF2": -0.23, "RPBE": 0.32}, {"member": "CH₃Cl", "note": "Its own record lists a doubt.", "r²SCAN+rVV10": -1.16, "HSE06-D3(BJ)": -1.2, "rev-vdW-DF2": -1.01, "RPBE": -0.34, "ωB97M-V": -1.16}], "agreement": {"margin": 0.03, "all methods but RPBE": {"on_each_member's_sign": {"agree": 2, "disagree": 0}, "on_each_pair's_order": {"agree": 1, "disagree": 0}}, "all methods": {"on_each_member's_sign": {"agree": 1, "disagree": 1}, "on_each_pair's_order": {"agree": 1, "disagree": 0}}, "HSE06-D3(BJ) against r²SCAN+rVV10": {"on_each_member's_sign": {"agree": 2, "disagree": 0}, "on_each_pair's_order": {"agree": 1, "disagree": 0}, "mean_difference": 0.055, "mean_absolute_difference_as_percent_of_the_mean_size": 12.0, "mean_absolute_difference_in_changes_between_members_as_percent_of_their_mean_size": 25.7}, "rev-vdW-DF2 against r²SCAN+rVV10": {"on_each_member's_sign": {"agree": 2, "disagree": 0}, "on_each_pair's_order": {"agree": 1, "disagree": 0}, "mean_difference": 0.17, "mean_absolute_difference_as_percent_of_the_mean_size": 21.5, "mean_absolute_difference_in_changes_between_members_as_percent_of_their_mean_size": 5.4}, "RPBE against r²SCAN+rVV10": {"on_each_member's_sign": {"agree": 1, "disagree": 1}, "on_each_pair's_order": {"agree": 1, "disagree": 0}, "mean_difference": 0.78, "mean_absolute_difference_as_percent_of_the_mean_size": 98.7, "mean_absolute_difference_in_changes_between_members_as_percent_of_their_mean_size": 10.8}}}, {"quantity": "the reaction energy, in eV", "methods_and_checks": ["Plane-wave PAW DFT on slabs in the DFT code, with no zero-point terms. A learned potential proposed the structures, r²SCAN+rVV10 converged them, and any other method is a single point on those. This sort of step hasn't been checked against measurements. Where 17 saddles from the same search were set against experiments, mostly for small molecules on silicon and metals, r²SCAN+rVV10's energy from the gas was off by 0.38 eV on average (70% of their mean size), and too low in 16. RPBE has no dispersion term, so can put a state that dispersion binds, as it does a large adsorbed molecule, far too high. The methods' agreement is therefore also counted without it. A member's note names its product. In a plain one just one of the gas's bonds has parted, no halogen has taken the site of one of the surface's anions, and no two of those have bonded. A product that has reacted further can lie far lower, and so doesn't compare with plain ones."], "members": [{"member": "CF₄", "note": "Its own record lists a doubt. Its path ends as CF₂ (on 1 N) + 2 F (each on 1 Si), with the surface's Si85–N100 formed. That has reacted further, for -5.00 eV in r²SCAN+rVV10, and the value is to the lowest product found that hasn't. The lowest product also has Si90–N103 formed, which its energy includes. The lowest product found with no other bond of the gas parted is CF₃ (on 1 N) + F (on 1 Si).", "r²SCAN+rVV10": -3.42, "HSE06-D3(BJ)": -3.2, "rev-vdW-DF2": -3.23, "RPBE": -2.34}, {"member": "CH₃Cl", "note": "Its own record lists a doubt. Its path ends as CH₃ (on 1 N) + Cl (on 1 Si). It's to the lowest product found, which is at another bond or site than the path. The path's own is -2.70 eV in r²SCAN+rVV10. The lowest product found with no other bond of the gas parted is another form of CH₃ (on 1 N) + Cl (on 1 Si).", "r²SCAN+rVV10": -3.6, "HSE06-D3(BJ)": -3.68, "rev-vdW-DF2": -3.36, "RPBE": -2.51, "ωB97M-V": -3.55}], "agreement": {"margin": 0.03, "all methods but RPBE": {"on_each_member's_sign": {"agree": 2, "disagree": 0}, "on_each_pair's_order": {"agree": 1, "disagree": 0}}, "all methods": {"on_each_member's_sign": {"agree": 2, "disagree": 0}, "on_each_pair's_order": {"agree": 1, "disagree": 0}}, "HSE06-D3(BJ) against r²SCAN+rVV10": {"on_each_member's_sign": {"agree": 2, "disagree": 0}, "on_each_pair's_order": {"agree": 1, "disagree": 0}, "mean_difference": 0.07, "mean_absolute_difference_as_percent_of_the_mean_size": 4.3, "mean_absolute_difference_in_changes_between_members_as_percent_of_their_mean_size": 166.7}, "rev-vdW-DF2 against r²SCAN+rVV10": {"on_each_member's_sign": {"agree": 2, "disagree": 0}, "on_each_pair's_order": {"agree": 1, "disagree": 0}, "mean_difference": 0.215, "mean_absolute_difference_as_percent_of_the_mean_size": 6.1, "mean_absolute_difference_in_changes_between_members_as_percent_of_their_mean_size": 27.8}, "RPBE against r²SCAN+rVV10": {"on_each_member's_sign": {"agree": 2, "disagree": 0}, "on_each_pair's_order": {"agree": 1, "disagree": 0}, "mean_difference": 1.09, "mean_absolute_difference_as_percent_of_the_mean_size": 30.9, "mean_absolute_difference_in_changes_between_members_as_percent_of_their_mean_size": 5.6}}}]}